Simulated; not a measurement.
{"formula": "Na2AuSn3", "space_group": "P6_3/mmc", "property": "orbital make-up of the electronic states", "method": {"name": "r²SCAN, with Löwdin's projections of the states", "program": "our DFT code", "known_error": "In our tests on 61 crystals, our DFT code and VASP agreed within 0.05 eV on a centre and 1 point on a share nine times in ten, but another choice of orbitals often changes a share by 10 to 60% of itself, and typically moves a centre by 0.1 eV, or by 0.3 for an early metal's d and 0.7 for a metal's p."}, "notes": ["Our DFT code projects the states on free atoms' orbitals, made orthogonal by Löwdin's method, and our own script averages over energy, so counts and shares are approximate.", "A shell's centre is the mean energy of the middle 80% of its filled states, over all its element's atoms, and its marks are the means around their 10% and 90% points. Its count includes its share of the bonds, so a formally empty shell has one too.", "Energies are from the Fermi level, and states are counted down to −12 eV, or −17 for Sn 5s and Sn 5p. A shell may have gaps between its marks, so its centre is a mean and needn't be a level. Weight in a distant band can pull a mark far out, and the centre too.", "Densities of states are of both spins, and are converged to about 5%, except beside narrow peaks and in dips. Those at the Fermi level are averaged over about 0.1 eV, so beside a steep edge they take in its tail.", "The rest of the states lies in shells that aren't named, such as most elements' outer s, or in no orbital, as between the atoms. Most metals' empty p shells aren't projected on, so their neighbours' counts and shares take in part of that weight.", "These states are calculated without spin–orbit coupling, which would split Au 5d and Sn 5p."], "structure": {"cell": {"a": 9.669, "c": 7.579}, "sites": [["Na", "2b", 0, 0, 0.25], ["Na", "6h", 0.4677, 0.9354, 0.25], ["Au", "4f", "1/3", "2/3", 0.537], ["Sn", "12k", 0.1711, 0.3422, 0.5542]], "relaxed_in": "r²SCAN", "starting_structure": "a calculated one from the Materials Project"}, "values": {"filled_shells": {"Au 5d": {"electrons_per_atom": 9.7, "centre_eV": -4.81, "lower_mark_eV": -5.6, "upper_mark_eV": -3.8}, "Sn 5s": {"electrons_per_atom": 1.5, "centre_eV": -7.7, "lower_mark_eV": -9.8, "upper_mark_eV": -3.1}, "Sn 5p": {"electrons_per_atom": 2.9, "centre_eV": -3.01, "lower_mark_eV": -6.9, "upper_mark_eV": -1.0}}, "states_at_the_fermi_level_per_eV_per_atom": 0.14, "mean_states_per_eV_per_atom_in_ranges_from_the_fermi_level": {"−1.5 to 0 eV": 0.27, "−0.3 to 0 eV": 0.13, "0 to 0.3 eV": 0.24, "0 to 1.5 eV": 0.36}, "shares_at_the_fermi_level_percent": {"Sn 5p": 59, "Sn 5s": 16, "Au 5d": 6, "the rest": 20}, "states_at_the_fermi_level_per_eV_per_atom_of_its_element": {"Au 5d": 0.048, "Sn 5s": 0.045, "Sn 5p": 0.17}}, "ground_state": {"method": "r²SCAN", "program": "our DFT code", "energy_above_hull_meV_per_atom": 0, "magnetic_order": "none"}, "notes_on_the_results": {"notes": ["Within 1.5 eV of the Fermi level the density of states, per eV and atom and averaged over about 0.1 eV, is highest (0.56) at +1.35 eV. Within 1.5 eV of the Fermi level it is lowest (0.11) at −0.05 eV."]}, "run_times": {"this_property": ["Our DFT code, r²SCAN single point with density of states (24 atoms, 5×5×5 k-mesh, 576-point k-mesh for the density of states): 45 s on 16 vCPUs (AMD EPYC)."]}}